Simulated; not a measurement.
{"reaction": "MgCp(SiMe3) → MgCp + SiMe3", "what": "Loss of SiMe3 from (cyclopentadienyl)(trimethylsilyl)magnesium as a radical, in the gas", "ligands": {"Cp": "cyclopentadienyl", "SiMe3": "trimethylsilyl"}, "about": "Each species is calculated as one uncharged molecule in vacuum, in its lowest form found, whatever its form in a real solid, liquid or vapour. Molecules are chosen to fill series, and some have never been made.", "series": ["Loss of X from MgCpX as a radical, in the gas", "Loss of SiMe3 from Mg(SiMe3)Z as a radical, in the gas"], "method": {"program": "The DFT code, in Gaussian basis sets, with all electrons and scalar relativity (X2C).", "structures": "Shapes, conformers and spins were searched with the learned potential OrbMol-v2. The lowest few of each spin were then relaxed in PBE0-D3(BJ), which also gave the harmonic vibrations. That used x2c-TZVPPall on C and H, and the energies' basis on other atoms.", "energies": "Single points on those structures, each with a search for lower electronic states, in x2c-TZVPPall (quadruple zeta from K on) with added diffuse functions, and with no counterpoise correction. Open shells are unrestricted, and so is a singlet where that lowers it. Each species has the spin that is lowest in ωB97M-V, which is the main method. ωB97M(2) is a double hybrid.", "CCSD(T)": "On restricted Hartree–Fock orbitals, in x2c-TZVPPall, plus MP2's change on going to x2c-QZVPPall with added diffuse functions. Hf to Hg instead have cc-pwCVTZ-PP and cc-pwCVQZ-PP, with core potentials. The valence is correlated, with any shells just under it, and the rest is frozen. It isn't extrapolated to a complete basis.", "thermal_terms": "An ideal gas at 1 bar, of rigid rotors with PBE0-D3(BJ)'s unscaled harmonic vibrations. The entropy of modes under about 100 cm⁻¹ is damped by Grimme's formula. Only one conformer counts, so entropies and free energies of floppy molecules are rough. All the methods share these terms, and the spin–orbit shift.", "charges_and_bond_orders": "Intrinsic charges and spin populations come from the DFT code's own form of intrinsic atomic orbitals, and bond orders are Wiberg–Mayer indices in similar orbitals.", "spin_orbit_coupling": "Only degenerate radicals' first-order lowering is counted, from their PBE0 orbitals, or for a free atom from the DFT code's built-in PBE atom."}, "check_against_measurements": "This reaction counts as unchecked, as the check had too few cases like it. On 36 measured main-group bond enthalpies (nearly all to H, halogens or alkyls, and none of them to Ga or In), ωB97M-V is off by a mean of 10 kJ/mol (3.1%), and passes the marks that were set beforehand.", "check_of_the_search": "Of 139 random reactions that were searched again, with 2.5 times the effort and other random starts, 0 of 263 species and 2 of 32 saddles came out over 4 kJ/mol lower. The largest fall in a barrier was 41 kJ/mol (13%). The reaction enthalpies moved by a mean of 0.1 kJ/mol (0.04%). That leaves out 1 whose repeat hadn't ended.", "products_less_reactants": {"enthalpy_at_298_K_kJ_per_mol": {"ωB97M-V": 252.4, "PBE0-D3(BJ)": 229.0, "r²SCAN-D4": 215.9, "ωB97M(2)": 234.0, "CCSD(T)": 243.5}, "agreement": "The 5 values agree on its sign. They span 36 kJ/mol, or 14% of ωB97M-V's.", "its_parts_kJ_per_mol": {"ωB97M-V electronic energy": 258.3, "spin–orbit shift": 0.0, "PBE0-D3(BJ) zero-point energy": -4.7, "heating to 298 K": -1.3}, "PBE0-D3(BJ)_entropy_at_298_K_J_per_mol_K": 148, "ωB97M-V_Gibbs_energy_at_1_bar_kJ_per_mol": {"298 K": 208, "500 K": 176, "700 K": 143}, "D3(BJ)_dispersion's_part_of_PBE0's_value_kJ_per_mol": 9.4}, "the_broken_bond_in_PBE0-D3(BJ)": {"ligand": "SiMe3", "distances_Å": {"Mg–Si": 2.581}, "bond_order": 0.73, "relaxed_force_constant_N_per_m": 95, "ligand's_intrinsic_charge_e": -0.43, "ligand's_Bader_charge_e": -0.64, "electronic_energy_to_part_the_unrelaxed_fragments_kJ_per_mol": 239, "their_relaxation_afterwards_kJ_per_mol": {"the rest": 0, "the ligand": -5}}, "ceilings_on_the_rate": {"method": "A rough ceiling, as no path was searched: the equilibrium constant, times the rate at which the two products would rejoin if every collision of hard spheres 5 Å across did so, and at most kT/h. A barrier to rejoining, a change of spin or the need to line up makes the real rate lower, perhaps by powers of ten. It's the forward rate alone, in the high-pressure limit, so a small molecule at a reactor's pressure can be far slower, and a surface far faster. The rates aren't checked against measurements, and an error of 10 kJ/mol changes one 8-fold at 300 °C. The methods share their entropies, whose error can be tenfold too, and isn't in the spread.", "200 °C": {"log10_of_the_rate_per_s": {"ωB97M-V": -10.1, "PBE0-D3(BJ)": -7.5, "r²SCAN-D4": -6.1, "ωB97M(2)": -8.1, "CCSD(T)": -9.1}, "spread_across_methods_in_powers_of_ten": 4.0, "in_ωB97M-V": {"set_by": "the products' parting", "ΔH_kJ_per_mol": 250, "log10_of_the_prefactor_of_exp(−ΔH/RT)_per_s": 17.5}}, "300 °C": {"log10_of_the_rate_per_s": {"ωB97M-V": -5.2, "PBE0-D3(BJ)": -3.1, "r²SCAN-D4": -1.9, "ωB97M(2)": -3.5, "CCSD(T)": -4.4}, "spread_across_methods_in_powers_of_ten": 3.3, "in_ωB97M-V": {"set_by": "the products' parting", "ΔH_kJ_per_mol": 248, "log10_of_the_prefactor_of_exp(−ΔH/RT)_per_s": 17.4}}, "400 °C": {"log10_of_the_rate_per_s": {"ωB97M-V": -1.8, "PBE0-D3(BJ)": 0.0, "r²SCAN-D4": 1.1, "ωB97M(2)": -0.3, "CCSD(T)": -1.1}, "spread_across_methods_in_powers_of_ten": 2.8, "in_ωB97M-V": {"set_by": "the products' parting", "ΔH_kJ_per_mol": 247, "log10_of_the_prefactor_of_exp(−ΔH/RT)_per_s": 17.4}}}, "species": [{"species": "MgCp(SiMe3)", "name": "(cyclopentadienyl)(trimethylsilyl)magnesium", "formula": "C8H14MgSi", "spin": "singlet", "starts_relaxed": {"by the learned potential": 32, "by DFT, until clearly higher": 1}, "in_PBE0-D3(BJ)": {"bonds_to_the_centre": [{"ligand": "Cp", "count": 1, "binds": "by 5 of its 5 possible donor atoms", "distances_Å": {"Mg–C": [2.331, 2.331, 2.331, 2.332, 2.332]}, "sum_of_those_bonds'_orders": 0.27, "ligand's_intrinsic_charge_e": -0.92}, {"ligand": "SiMe3", "count": 1, "distances_Å": {"Mg–Si": 2.581}, "bond_order": 0.73, "relaxed_force_constant_N_per_m": 95, "ligand's_intrinsic_charge_e": -0.43}], "angles_degrees": {"Cp–Mg–Si": [180]}, "centre's_charge_e": {"intrinsic": 1.35, "Bader": 1.5}, "dipole_moment_D": 0.53, "highest_filled_level_eV": -6.08, "orbital_gap_eV": 5.73, "zero_point_energy_kJ_per_mol": 511.6, "entropy_at_298_K_J_per_mol_K": 483, "strongest_harmonic_infrared_bands_[cm⁻¹,km/mol]": [[463, 67], [800, 342], [849, 72], [860, 128], [3030, 54]], "atoms_Å": "Mg 0.000 0.000 0.000; C -1.130 0.035 -2.038; C -0.104 1.006 -2.100; C -0.383 2.001 -1.135; C -1.583 1.645 -0.476; C -2.045 0.430 -1.034; H -1.213 -0.842 -2.663; H 0.734 1.001 -2.782; H 0.203 2.889 -0.950; H -2.074 2.214 0.300; H -2.948 -0.093 -0.756; C 0.239 -2.377 2.871; Si 1.350 -1.332 1.750; C 2.583 -2.523 0.949; C 2.352 -0.198 2.886; H 0.844 -2.925 3.601; H -0.335 -3.108 2.297; H -0.470 -1.757 3.423; H 3.306 -1.992 0.327; H 2.079 -3.258 0.318; H 3.140 -3.068 1.719; H 2.913 -0.791 3.616; H 1.705 0.488 3.438; H 3.068 0.403 2.321"}}, {"species": "MgCp", "name": "(cyclopentadienyl)magnesium", "formula": "C5H5Mg", "spin": "doublet", "⟨S²⟩_in_ωB97M-V": 0.75, "starts_relaxed": {"by the learned potential": 24, "by DFT, until clearly higher": 1}, "in_PBE0-D3(BJ)": {"bonds_to_the_centre": [{"ligand": "Cp", "count": 1, "binds": "by 5 of its 5 possible donor atoms", "distances_Å": {"Mg–C": [2.349, 2.349, 2.351, 2.352, 2.353]}, "sum_of_those_bonds'_orders": 0.27, "ligand's_intrinsic_charge_e": -0.94}], "centre's_charge_e": {"intrinsic": 0.94, "Bader": 0.89}, "centre's_intrinsic_spin_population": 0.94, "dipole_moment_D": 0.46, "highest_filled_level_eV": -4.89, "orbital_gap_eV": 2.96, "zero_point_energy_kJ_per_mol": 219.4, "entropy_at_298_K_J_per_mol_K": 295, "strongest_harmonic_infrared_bands_[cm⁻¹,km/mol]": [[383, 48], [802, 247], [1033, 30], [1156, 8], [1470, 5]], "atoms_Å": "Mg 0.000 0.000 0.000; C -0.815 2.184 -0.316; C 0.221 2.251 0.643; C 1.426 1.867 0.013; C 1.135 1.562 -1.337; C -0.250 1.758 -1.540; H -1.852 2.436 -0.150; H 0.114 2.563 1.672; H 2.402 1.834 0.474; H 1.850 1.255 -2.087; H -0.779 1.628 -2.472"}}, {"species": "SiMe3", "name": "trimethylsilyl radical", "formula": "C3H9Si", "smiles": "C[Si](C)C", "spin": "doublet", "⟨S²⟩_in_ωB97M-V": 0.751}], "run_times": ["search over shapes, conformers and spins, with the learned potential OrbMol-v2, 3 runs (11 to 24 atoms): 19 to 101 s each on 4 vCPUs (AMD EPYC).", "PBE0-D3(BJ) relaxations and vibrations, in the DFT code (24 atoms): 193 s on 8 vCPUs (AMD EPYC).", "single points in four functionals, with PBE0's charges and bond orders, in the DFT code (24 atoms): 168 s on 8 vCPUs (AMD EPYC).", "PBE0-D3(BJ) relaxations and vibrations, in the DFT code, 2 runs (11 to 13 atoms): 36 to 46 s each on 4 vCPUs (AMD EPYC).", "single points in four functionals, with PBE0's charges and bond orders, in the DFT code, 2 runs (11 to 13 atoms): 38 to 67 s each on 4 vCPUs (AMD EPYC).", "CCSD(T) in a triple-zeta basis, and MP2 in a quadruple-zeta one, in the DFT code (24 atoms): 659 s on 32 vCPUs (AMD EPYC).", "CCSD(T) in a triple-zeta basis, and MP2 in a quadruple-zeta one, in the DFT code, 2 runs (11 to 13 atoms): 49 to 84 s each on 16 vCPUs (AMD EPYC).", "PBE0-D3(BJ) single points of the two unrelaxed fragments, in the DFT code (11 atoms): 9 s on 8 vCPUs (AMD EPYC)."]}